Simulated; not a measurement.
{"formula": "TiNb(PO4)3", "space_group": "R3c", "property": "dielectric response", "method": {"name": "r²SCAN perturbation theory, at 0 K", "program": "dft", "known_error": "In our tests against measurements, in r²SCAN, electronic permittivities under 5, in transition metals' compounds, were typically 10% off (4 crystals), and static ones under 20 were 4% off (85, mostly measured at room temperature)."}, "notes": ["The indices and the reflectance, at normal incidence, hold well below the gap and above the vibrations, and the polarisability is by Clausius and Mossotti's relation. A single permittivity is a mean over directions, and the single index and the reflectance follow from the mean electronic permittivity. The principal indices are listed lowest first, and the birefringence is their spread.", "Tensors have x along a and y in the plane of a and b, and a Born tensor is that of the atom at its site's listed position, with a row for each direction of the field. An element's sites are numbered in the structure's order.", "The listed frequencies are harmonic, at Γ and transverse, with each degenerate set given once. Stability away from Γ wasn't calculated.", "The static permittivity is for a cell that keeps its shape, so it leaves out any part from a piezoelectric strain.", "The remaining notes are on the crystal's structure and ground state.", "In a wide-gap oxide of Ti, V, Nb, Ta, Mo or W, the gap in r²SCAN is typically 0 to 15% below the measured edge of absorption, by our tests."], "values": {"static_permittivity": 12.6, "electronic_permittivity": 3.51, "ionic_permittivity": 9.1, "refractive_index": 1.87, "principal_refractive_indices": [1.84, 1.889, 1.889], "birefringence": 0.049, "reflectance_below_the_gap": 0.092, "electronic_polarisability_Å3_per_formula_unit": 25.7, "static_permittivity_tensor": [[12.9, 0, 0], [0, 12.9, 0], [0, 0, 12.1]], "electronic_permittivity_tensor": [[3.57, 0, 0], [0, 3.57, 0], [0, 0, 3.38]], "born_charges_e": [{"site": "Ti", "mean": 6.19, "tensor": [[6.26, -0.31, 0], [0.31, 6.26, 0], [0, 0, 6.05]]}, {"site": "Nb", "mean": 7.14, "tensor": [[7.23, 0.19, 0], [-0.19, 7.23, 0], [0, 0, 6.95]]}, {"site": "P", "mean": 5.05, "tensor": [[5.09, -0.35, 0.59], [-0.29, 5.38, 0.18], [1.45, 0.7, 4.67]]}, {"site": "O1", "mean": -2.52, "tensor": [[-1.59, 1.16, 0.57], [1.23, -4.16, -1.35], [0.84, -1.7, -1.82]]}, {"site": "O2", "mean": -2.21, "tensor": [[-1.58, 0.76, 0.73], [0.71, -2.45, -1.41], [0.53, -1.32, -2.6]]}, {"site": "O3", "mean": -2.32, "tensor": [[-1.61, -0.82, -0.86], [-0.86, -2.58, -1.65], [-0.69, -1.47, -2.77]]}, {"site": "O4", "mean": -2.44, "tensor": [[-1.56, -1.04, -0.55], [-1.05, -3.94, -1.26], [-0.75, -1.53, -1.81]]}], "infrared_active_frequencies_cm-1": [40, 114, 129, 135, 153, 158, 168, 168, 183, 190, 212, 232, 267, 271, 280, 285, 308, 308, 316, 321, 329, 357, 372, 411, 414, 420, 436, 443, 542, 561, 565, 583, 601, 606, 624, 630, 657, 921, 933, 934, 991, 1006, 1052, 1054, 1059, 1087, 1095, 1117, 1231], "permittivity_that_each_adds": [0.0, 0.02, 0.0, 0.0, 0.01, 0.07, 0.0, 0.13, 0.01, 0.08, 0.0, 0.07, 0.03, 0.13, 1.01, 0.13, 0.2, 0.13, 3.24, 1.17, 1.02, 0.0, 0.0, 0.0, 0.0, 0.01, 0.0, 0.0, 0.01, 0.0, 0.02, 0.01, 0.0, 0.0, 0.06, 0.0, 0.0, 0.49, 0.09, 0.26, 0.2, 0.03, 0.0, 0.25, 0.16, 0.01, 0.0, 0.0, 0.02], "other_optical_frequencies_cm-1": [43, 155, 180, 210, 272, 288, 325, 378, 443, 466, 561, 585, 664, 998, 1094, 1209, 1277], "highest_polar_longitudinal_frequency_cm-1": 1266}, "structure": {"cell": {"a": 8.625, "c": 22.028}, "sites": [["Ti", "6a", 0, 0, 0.0001], ["Nb", "6a", 0, 0, 0.2186], ["P", "18b", 0.0078, 0.2852, 0.1079], ["O", "18b", 0.0283, 0.2015, 0.7666], ["O", "18b", 0.0336, 0.1981, 0.0522], ["O", "18b", 0.1647, 0.4705, 0.8313], ["O", "18b", 0.1697, 0.4694, 0.1175]], "relaxed_in": "r²SCAN", "starting_structure": "a calculated one from the Materials Project"}, "ground_state": {"method": "r²SCAN", "program": "dft", "energy_above_hull_meV_per_atom": 0, "magnetic_order": "none"}, "notes_on_the_results": {"notes": ["Of the 9.10 that the ions add to the mean permittivity, 3.24 comes from the vibration at 316 cm⁻¹ (kinetic energy 60% O, 21% Nb and 18% Ti), 1.17 from that at 321 cm⁻¹ (85% O) and 1.02 from that at 329 cm⁻¹ (48% Ti and 42% O). The lowest vibration that adds 0.1 or more is at 168 cm⁻¹ (46% Nb, 28% O and 21% P), and adds 0.13. The polar vibrations' mean frequency, weighted by what each adds and taken over inverse squares, is 322 cm⁻¹.", "The lowest optical vibration's kinetic energy is 91% O, and the highest one's 66% O and 34% P."]}, "run_times": {"this_property": ["r²SCAN DFPT Γ-point phonons, permittivity and Born charges with their ground state (34 atoms, 25 k-points, further k-points of its own for the field's response): 72 s on 16 vCPUs (AMD EPYC)."]}}